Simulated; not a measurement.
{"formula": "InTa3O9", "space_group": "P2_1/m", "property": "elastic stiffness", "method": {"name": "r²SCAN, from the stresses under strains of about 1% with the atoms relaxed, at 0 K", "program": "dft", "known_error": "In our tests of r²SCAN on semiconductors and insulators without moments, the bulk modulus was typically 6% from the measured one (167 crystals), and the shear modulus 4%, mostly too high (57)."}, "notes": ["The constants are the independent ones, in Voigt's notation, with x along a and y in the plane of a and b.", "The first three moduli are a polycrystal's, as Hill's means of Reuss's and Voigt's bounds, and they give the sound speeds and the Debye temperature. The hydrostatic bulk modulus is a single crystal's, in the limit of zero pressure. The minimum conductivity is Cahill's estimate of what vibrations alone would carry in the same solid fully disordered, at high temperature, and isn't the crystal's.", "An elastically stable crystal can still have unstable vibrations.", "The values leave out spin–orbit coupling.", "The remaining notes are on the crystal's structure and ground state.", "In a wide-gap oxide of Ti, V, Nb, Ta, Mo or W, the gap in r²SCAN is typically 0 to 15% below the measured edge of absorption, by our tests."], "caution": "Some of these results are doubtful; see the notes after them.", "values": {"bulk_modulus_GPa": 127, "shear_modulus_GPa": 60.8, "young_modulus_GPa": 157, "poisson_ratio": 0.29, "elastically_stable": true, "elastic_constants_GPa": {"C11": 253, "C12": 54.0, "C13": 85.9, "C22": 408, "C23": 15.4, "C33": 212, "C44": 34.3, "C55": 112, "C66": 17.1, "C15": -10.8, "C25": -0.8, "C35": -34.7, "C46": 5.1}, "density_g_per_cm3": 8.49, "hydrostatic_bulk_modulus_GPa": 122, "bulk_modulus_bounds_GPa": [122, 131], "shear_modulus_bounds_GPa": [41.0, 80.5], "universal_anisotropy_index": 4.9, "bulk_over_shear_modulus": 2.09, "young_moduli_along_x_y_z_GPa": [212, 396, 174], "linear_compressibilities_along_x_y_z_per_TPa": [2.27, 2.01, 3.89], "longitudinal_sound_speed_km_per_s": 4.95, "transverse_sound_speed_km_per_s": 2.68, "mean_sound_speed_km_per_s": 2.99, "debye_temperature_K": 388, "minimum_lattice_thermal_conductivity_W_per_m_K": 1.1}, "structure": {"cell": {"a": 5.126, "b": 7.393, "c": 8.279, "beta": 91.99}, "sites": [["In", "2e", 0.0268, 0.25, 0.4411], ["Ta", "2a", 0, 0, 0], ["Ta", "4f", 0.474, 0.0078, 0.6964], ["O", "2e", 0.1083, 0.25, 0.9766], ["O", "2e", 0.3244, 0.25, 0.6502], ["O", "2e", 0.3955, 0.25, 0.3177], ["O", "4f", 0.15, 0.5691, 0.7854], ["O", "4f", 0.2552, 0.5527, 0.4718], ["O", "4f", 0.3287, 0.5601, 0.1204]], "relaxed_in": "r²SCAN", "starting_structure": "a calculated one from the Materials Project"}, "ground_state": {"method": "r²SCAN", "program": "dft", "energy_above_hull_meV_per_atom": 55, "magnetic_order": "none"}, "notes_on_the_results": {"notes": ["The crystal is so anisotropic that its polycrystal's shear modulus, and what follows from that, is only a rough guide.", "The remaining notes are on the crystal's structure and ground state.", "Learned potentials relaxed some other structures of this formula and put them higher, and DFT didn't calculate them, so one may still be lower."]}, "run_times": {"this_property": ["r²SCAN relaxation in a fixed cell for the elastic constants, 9 runs (26 atoms, 60 k-points): from 13 s (2 steps) to 35 s (6 steps) on 16 vCPUs (AMD EPYC), summing to 3.9 min."]}}